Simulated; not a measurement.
{"formula": "LaHfRh2", "space_group": "Cmcm", "property": "electric field gradients and quadrupole couplings", "method": {"name": "r²SCAN", "program": "dft", "known_error": "In our tests on 74 crystals, 83 quadrupole couplings of various elements lay typically 10% from the measured ones, and within 25% four times in five, though small ones can be far off."}, "notes": ["The gradients are for atoms at rest. Vzz is the tensor's principal value of largest size. A coupling is the size of eQVzz/h, for the isotope's tabulated quadrupole moment Q (Stone, IAEA, INDC(NDS)-0833, 2021). A site's number counts its element's sites in the structure's order.", "Spin–orbit coupling is left out, which can move the gradients at and beside Hf. In our tests it moved some heavy elements' by next to nothing, and Bi's in Bi₂Se₃ by over half."], "caution": "Some of these results are doubtful; see the notes after them.", "structure": {"cell": {"a": 3.506, "b": 20.833, "c": 4.508}, "sites": [["La", "4c", 0, 0.1841, 0.25], ["Hf", "4c", 0, 0.9457, 0.25], ["Rh", "4c", 0, 0.3476, 0.25], ["Rh", "4c", 0, 0.5486, 0.25]], "relaxed_in": "r²SCAN", "starting_structure": "a guess, made by putting other elements into another crystal's structure, and relaxing or resizing it with learned potentials"}, "values": {"sites": {"La": {"Vzz_1e21_V_per_m2": 11.6, "asymmetry": 0.15, "Vzz_axis": "along a", "isotope": "139La", "quadrupole_coupling_size_MHz": 57.6, "highest_NQR_line_MHz": 12.3}, "Hf": {"Vzz_1e21_V_per_m2": -10.8, "asymmetry": 0.91, "isotope": "177Hf", "quadrupole_coupling_size_MHz": 883, "highest_NQR_line_MHz": 172}, "Rh1": {"Vzz_1e21_V_per_m2": -5.89, "asymmetry": 0.55}, "Rh2": {"Vzz_1e21_V_per_m2": 4.79, "asymmetry": 0.55}}}, "ground_state": {"method": "r²SCAN", "program": "dft", "energy_above_hull_meV_per_atom": 50, "magnetic_order": "none"}, "notes_on_the_results": {"notes": ["At Hf, Rh1 and Rh2, a coarser mesh of k-points may change the gradient by up to a quarter, or by 0.04 × 10²¹ V/m² where it is small.", "Where the asymmetry is near 1, Vzz's sign and axis say little."]}, "run_times": {"this_property": ["r²SCAN single point with electric field gradients, 2 runs (8 atoms): 26 s (1,120 k-points) and 52 s (2,520 k-points) on 16 vCPUs (Intel Xeon)."]}}